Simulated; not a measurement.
{"formula": "Y2NbRu5Si2", "space_group": "P4/mbm", "property": "optical response and colour of a metal", "method": {"name": "r²SCAN", "program": "dft", "known_error": "In our tests on 21 metals, its reflectance near 633 nm missed the measured one by 4 percentage points in the median, but by 19 to 28 in copper, TiN and AuAl₂, and in an earlier test by 38 in VN."}, "notes": ["The spectrum is that of independent particles, without local fields or spin–orbit coupling. The free electrons' damping isn't calculated, but taken as 0.1 eV. The transitions between bands are smeared by 0.1 eV, and their lifetimes, which would smooth peaks and dips, are left out.", "A reflectance is a flat surface's at normal incidence, and the colour is that of its mirror reflection in daylight. They and ε are means over polarisations. The film is free-standing and has that mean ε, and the sunlight is AM1.5G. The sphere is far smaller than the wavelength, and a value for a range is a mean over photon energy.", "The lowest plasmon is taken as the first energy at which ε₁ rises through zero with an ε₂ under 2, or under 5 if that zero is sharp. The strongest peak of energy loss can lie far higher. Over 8 eV ε₁ often grazes zero, so the plasmon can be many eV wide, and another zero could have counted. Its energy hasn't been tested against measurement."], "structure": {"cell": {"a": 10.021, "c": 3.218}, "sites": [["Y", "4g", 0.1734, 0.6734, 0], ["Nb", "2a", 0, 0, 0], ["Ru", "2c", 0, 0.5, 0.5], ["Ru", "8j", 0.0679, 0.2084, 0.5], ["Si", "4g", 0.3742, 0.8742, 0]], "relaxed_in": "r²SCAN", "starting_structure": "a calculated one from the Alexandria database"}, "values": {"unscreened_plasma_energy_of_free_electrons_eV": 2.7, "least_unscreened_plasma_energy_over_polarisations_eV": 2.36, "polarisation_of_plasmon_and_onset": "along c", "lowest_plasmon_eV": 19.69, "interband_onset_eV": null, "reflectance_percent": {"450 nm": 52, "550 nm": 54, "633 nm": 50, "650 nm": 49}, "permittivity_at_633_nm": {"ε1": 20, "ε2": 21}, "interband_ε2": {"0.5 eV": 26, "0.75 eV": 14, "1 eV": 17, "1.25 eV": 21, "1.5 eV": 18, "2 eV": 22, "3 eV": 23, "5 eV": 12}, "colour_CIELAB": {"L*": 78, "a*": -3, "b*": 1, "C*": 3}, "sunlight_absorbed_by_an_opaque_piece_percent": 49, "daylight_through_a_10_nm_film_percent": 16, "width_of_hyperbolic_range_eV": 0.0, "absorption_of_a_small_sphere_in_water_um2_per_um3": {"400 to 700 nm": 8.2, "700 to 1350 nm": 3.5}, "mean_interband_ε2_from_800_to_2500_nm": 19}, "ground_state": {"method": "r²SCAN", "program": "dft", "energy_above_hull_meV_per_atom": 0, "magnetic_order": "none"}, "notes_on_the_results": {"notes": ["The free electrons' plasma energy is 2.70 eV (2.4 across c and 3.3 along c). The plasmon is given for light polarised along c, where the crystal conducts best. That polarisation's ε₁ first rises through zero at 0.61 eV, but with an ε₂ of 11 that is too damped to count as a plasmon. The lowest zero that is sharp, or has little loss, is the plasmon at 19.69 eV.", "Up to 8 eV, the mean ε₂ of the transitions between bands has local peaks of 22 at 1.3 eV and 28 at 2.3 eV. For light polarised along c, the ε₂ of the transitions between bands is already over 1 at 0.3 eV, the lowest energy that is looked at, so no onset is given. A clear window, in which it stays under 1 just above the plasmon, is looked for only where the plasmon lies under 5 eV.", "The absorption of a small sphere of it in water has no strong, clear peak between 0.5 and 5 eV, but rises to 45 μm² per μm³ by 5 eV. The sphere's plasmon needs ε₁ near −3.5 and a small ε₂.", "From 3.68 eV to 3.99 eV, ε₁ is negative for one polarisation and positive for another, and that is the widest of several such stretches. But to count as hyperbolic it has to be larger in size than ε₂ in both, and no such range is 0.05 eV wide. Within that stretch it comes nearest at 3.72 eV, where ε is 0.23 + 15i across c and −0.71 + 18i along c."]}, "run_times": {"this_property": ["r²SCAN single point with independent-particle optics (20 atoms, 180 k-points, 90-point k-mesh for the optics, 301 bands, k·p interpolation between the k-points): 2.9 min on 4 vCPUs (AMD EPYC)."]}}